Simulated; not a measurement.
{"formula": "Sn2PoS6", "space_group": "P-31m", "property": "electric field gradients and quadrupole couplings", "method": {"name": "r²SCAN+rVV10", "program": "dft", "known_error": "In our tests on 74 crystals, 83 quadrupole couplings of various elements lay typically 10% from the measured ones, and within 25% four times in five, though small ones can be far off."}, "notes": ["The gradients are for atoms at rest. Vzz is the tensor's principal value of largest size. A coupling is the size of eQVzz/h, for the isotope's tabulated quadrupole moment Q (Stone, IAEA, INDC(NDS)-0833, 2021).", "Spin–orbit coupling is left out, which can move the gradients at and beside Sn and Po. In our tests it moved some heavy elements' by next to nothing, and Bi's in Bi₂Se₃ by over half.", "We haven't compared a gradient at Po with measurement, so the known error doesn't cover it.", "The remaining notes are on the crystal's structure and ground state.", "Nearly all the compounds of Po from which the hull is built are copies of like elements' compounds, so a missing competing phase is likelier than usual.", "Without spin–orbit coupling, the gap in r²SCAN+rVV10 of a compound of Pb, Bi or Po can be far wider than the real one, as it is in PbTe and Bi₂Te₃.", "With spin–orbit coupling a gap in r²SCAN+rVV10 is usually too narrow, so it needn't be nearer the real one than the gap without."], "values": {"sites": {"Sn": {"Vzz_1e21_V_per_m2": 1.19, "asymmetry": 0.0}, "Po": {"Vzz_1e21_V_per_m2": -1.19, "asymmetry": 0.0}, "S": {"Vzz_1e21_V_per_m2": -4.59, "asymmetry": 0.47, "Vzz_axis": "at 50° to its shortest bond (to Sn)", "isotope": "33S", "quadrupole_coupling_size_MHz": 7.7, "highest_NQR_line_MHz": 3.99}}}, "structure": {"cell": {"a": 6.496, "c": 6.013}, "sites": [["Sn", "2c", "1/3", "2/3", 0], ["Po", "1a", 0, 0, 0], ["S", "6k", 0.3522, 0, 0.2481]], "relaxed_in": "r²SCAN+rVV10", "starting_structure": "a guess, made by putting other elements into another crystal's structure, with its cell estimated from like compounds, by learned potentials and a fit to DFT's volumes"}, "ground_state": {"method": "r²SCAN+rVV10", "program": "dft", "energy_above_hull_meV_per_atom": 0, "magnetic_order": "none"}, "notes_on_the_results": {"notes": ["By Löwdin's projections, S's p orbital along the axis of Vzz holds 1.62 electrons, and the two across it 1.47 each on average. These counts move charge from anions to cations, so they compare only between sites with like neighbours, and to about 0.03 electron. In our tests an imbalance of under 0.2 electron followed the gradient poorly."]}, "run_times": {"this_property": ["r²SCAN+rVV10 single point with electric field gradients (9 atoms, 6×6×6 k-mesh): 17 s on 4 vCPUs (Intel Xeon).", "r²SCAN+rVV10 single point (9 atoms, 6×6×6 k-mesh): 17 s on 4 vCPUs (Intel Xeon).", "Together these used 2.3 vCPU-minutes."]}}